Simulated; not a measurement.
{"series": "Guests making the same hops into vacancies of amorphous Ti₃₈B₂₅N₃₇, in which only the guest changes", "guest": "Al", "host": "amorphous Ti₃₈B₂₅N₃₇", "what": "One Al atom on a site of Ti, hopping into a vacancy of that site's element beside it. A real glass needn't diffuse by vacancies, which can close up, above all when it's warm.", "method": "Plane-wave PAW DFT in our DFT code, in neutral cells at the host's own lattice, with a Gaussian smearing of 0.1 eV and no vibrational terms. r²SCAN relaxed the atoms to about 0.025 eV/Å, and ran climbing-image elastic bands to 0.06, at the one k-point (¼, ¼, ¼) and without the program's default test that a top has only one unstable direction. Its energies are single points with a search for lower electronic states, on a shifted 2×2×2 mesh, with a smooth cutoff centred on 510 eV, and are extrapolated to no smearing. PBEsol and RPBE have the same structures, scaled to the host's volume in that functional, with no relaxation or search of their own, so a very low barrier can come out negative. They start from r²SCAN's state, or for a foreign guest from V to Ni afresh, with a moment on it.", "search": "The learned potential PET-MAD-S 1.6 tried 24 random vacancies, each with up to three of its nearest like atoms. 24 stayed open at both ends of a hop with a barrier, and each took its easiest such hop. r²SCAN ran 12 of them for the host's own atom, and these are among those that it confirmed. So they aren't a fair sample of all its sites, and probably favour that atom over a guest. A guest starts from that atom's band. The potential also relaxed three bowed paths for it, and r²SCAN ran the lowest that went another way, if that was about as low. Other neighbours' hops, and the vacancy's way back round the guest, weren't tried.", "definitions": "The substitution energy is that of exchanging a host atom for the guest, with both elements as reservoirs. It and the binding count from any lower state to which the host relaxed once its atom was put back (host_settled_by_eV). A vacancy's formation energy is against its own element too. The binding is positive where the guest makes the vacancy cheaper to form. The barrier is the path's top over its start. The activation over the host's own atom is the guest's barrier, less that atom's on the same hop and less the binding. An element's reference is its crystal, relaxed in each functional: face-centred cubic Al; hexagonal close-packed Ti. A rate is (kT/h) exp(−barrier/kT), with that prefactor assumed, for a guest that is already at the start. It ignores the hop back, and so is no rate of diffusion. Neighbours lie within 0.45 Å of the sum of the two covalent radii. Charges and volumes are Bader's, and are null where the program warned of unstable basins at or beside the guest, and for Be, whose charges proved erratic. Moments are Hirshfeld's, and in a host that is otherwise no magnet a small one on the cell alone may be an artefact. atoms_near lists those within 3.6 Å of the guest, by their x, y and z from it in Å. band is at the one k-point, and gives each image's distance of the guest from its start in Å, and its energy in eV. Of the other bands, an unfinished one was usually stopped as too high, so its top is no saddle, and one to no well ends under 0.05 eV below its top. band's_warnings are the program's own codes. estimated_change_at_a_relaxed_volume_eV comes from the pressures and the bulk modulus, and isn't included in any value.", "lab_check": "This sort of host hasn't been checked. In metallic glasses, changes between guests in the main method's mean activation over the host's own atom missed those in measured activation energies of diffusion by 105% of their size.", "known_errors": "Sites differ, and one guest's barriers in one host scatter by a median 60% of their mean. A missed path leaves a barrier too high. Twice as many bowed paths from another seed moved 48 barriers by a mean of 0.000 eV (0.0% of their mean size). Going from the one k-point to the mesh moved 1309 barriers of voids and vacancies by a mean of 0.05 eV (5% of their mean size), and a 3×3×3 mesh then moved 16 voids' barriers by a mean of 0.02 eV (1% of their mean size). VASP's r²SCAN, on the same structures, differed from 23 barriers by a mean of 0.005 eV (0.5% of their mean size). The test of a top's order left 13 voids' barriers unchanged, 12 of them in metallic glasses. Three more, in trial cells of nitrides, gave no comparison, as the repeat found a lower start. No larger cell was tried.", "the_host": {"cells": "3 periodic cells with no surface, chosen from four or five for a low energy and no strong Bragg peak, though so small a cell can be partly ordered or demixed. Learned potentials quenched them from the melt (NEP89, under 1 GPa, at about 7 and 8 K/ps; PET-MAD-S 1.6 at about 300 K/ps), with springs to keep hot anions from pairing. The learned PET-MAD-S 1.6 annealed each briefly and kept whichever of 400 or more local disturbances, swaps of unlike atoms among them, lowered it, and r²SCAN relaxed it to about zero stress. Such a glass can still settle further, and a deposited film can be more porous, less pure or crystalline.", "atoms_in_a_cell": {"B": 30, "N": 45, "Ti": 45}, "in_r²SCAN_without_spin": {"density_g_cm3": 4.27, "one_cell's_rough_bulk_modulus_GPa": 180, "states_at_the_Fermi_level_per_eV_and_atom": 0.31, "mean_Bader_charges_e": {"B": 0.27, "N": -1.88, "Ti": 1.7}}}, "over_the_hops": {"on_Ti_sites": {"substitution_energy_eV": {"count": 4, "mean": {"r²SCAN": 1.66, "PBEsol": 1.71, "RPBE": 1.59}, "r²SCAN's_range": [1.78], "r²SCAN's_standard_error": 0.08, "methods'_agreement_beyond_0.05_eV": {"on_each_member's_sign": {"agree": 4, "disagree": 0}, "on_each_pair's_order": {"agree": 5, "disagree": 0, "too_close_to_tell": 1}}}, "binding_to_the_vacancy_eV": {"count": 3, "mean": {"r²SCAN": 0.19, "PBEsol": 0.17, "RPBE": 0.17}, "r²SCAN's_range": [0.55], "r²SCAN's_standard_error": 0.2, "methods'_agreement_beyond_0.05_eV": {"on_each_member's_sign": {"agree": 3, "disagree": 0}, "on_each_pair's_order": {"agree": 3, "disagree": 0}}}, "barrier_eV": {"count": 3, "mean": {"r²SCAN": 0.85, "RPBE": 0.76}, "r²SCAN's_range": [0.62, 1.06], "methods'_agreement_beyond_0.05_eV": {"on_each_member's_sign": {"agree": 3, "disagree": 0}, "on_each_pair's_order": {"agree": 3, "disagree": 0}}}, "activation_over_the_host's_own_atom_eV": {"count": 3, "mean": {"r²SCAN": -0.74, "PBEsol": -0.82, "RPBE": -0.76}, "r²SCAN's_range": [-0.66], "r²SCAN's_standard_error": 0.05, "methods'_agreement_beyond_0.05_eV": {"on_each_member's_sign": {"agree": 3, "disagree": 0}, "on_each_pair's_order": {"agree": 3, "disagree": 0}}}}}, "hops": [{"hop": 1, "cell": 1, "between_sites_of": "Ti", "barrier_eV": {"r²SCAN": 1.06, "PBEsol": 1.06, "RPBE": 1.01}, "end_over_start_eV": {"r²SCAN": 0.26, "PBEsol": 0.24, "RPBE": 0.35}, "substitution_energy_eV": {"r²SCAN": 1.78, "PBEsol": 1.75, "RPBE": 1.69}, "binding_to_the_vacancy_eV": {"r²SCAN": 0.14, "PBEsol": 0.12, "RPBE": 0.18}, "activation_over_the_host's_own_atom_eV": {"r²SCAN": -0.66, "PBEsol": -0.63, "RPBE": -0.67}, "barrier_of_the_host's_own_atom_eV": {"r²SCAN": 1.59, "PBEsol": 1.57, "RPBE": 1.51}, "vacancy's_formation_energy_with_no_guest_eV": {"PBEsol": 3.95, "RPBE": 3.15}, "log10_of_the_hop's_rate_per_s": {"100 °C": {"r²SCAN": -1.5, "PBEsol": -1.5, "RPBE": -0.8, "spread": 0.7}, "400 °C": {"r²SCAN": 5.2, "PBEsol": 5.2, "RPBE": 5.6, "spread": 0.4}}, "in_r²SCAN": {"with_no_vacancy": {"distance_from_the_site_Å": 0.3, "neighbours": {"B": {"count": 2, "shortest_Å": 2.31, "mean_Å": 2.35}, "N": {"count": 2, "shortest_Å": 1.92, "mean_Å": 1.92}, "Ti": {"count": 7, "shortest_Å": 2.74, "mean_Å": 2.93}}, "charge_e": 2.21, "volume_Å³": 5.3, "moment_μB": 0.0}, "at_the_start": {"neighbours": {"B": {"count": 1, "shortest_Å": 2.25, "mean_Å": 2.25}, "N": {"count": 3, "shortest_Å": 1.92, "mean_Å": 2.01}, "Ti": {"count": 5, "shortest_Å": 2.72, "mean_Å": 2.82}}, "charge_e": 2.28, "volume_Å³": 5.1, "moment_μB": 0.0, "atoms_near": "N -1.03 1.15 1.15; N -0.80 -1.56 1.00; N -0.48 1.64 -1.22; B 0.35 -0.89 -2.03; B 2.45 0.23 0.94; N 2.07 1.58 0.51; Ti 0.42 2.68 0.13; Ti -2.31 -0.35 1.50; Ti -0.50 -2.66 -0.63; Ti -1.59 0.43 -2.32; Ti 2.36 -1.57 -0.91; Ti -2.30 2.31 -0.16; Ti 1.82 -1.38 2.51; B 0.92 -2.38 -2.44; B 0.24 0.11 -3.55"}, "at_the_top": {"neighbours": {"B": {"count": 2, "shortest_Å": 2.06, "mean_Å": 2.25}, "N": {"count": 2, "shortest_Å": 1.89, "mean_Å": 1.91}, "Ti": {"count": 3, "shortest_Å": 2.6, "mean_Å": 2.73}}, "charge_e": 2.29, "volume_Å³": 5.5, "moment_μB": 0.0, "cell's_moment_μB": 0.1, "atoms_near": "N -1.28 1.29 -0.52; N 1.13 0.93 1.24; B -0.54 -1.48 -1.33; B 1.71 -0.39 1.71; Ti -0.49 2.27 1.15; N 2.16 -0.87 -1.16; Ti 1.52 -2.28 -0.09; Ti -2.45 -0.11 -1.46; B -0.65 -0.44 -2.78; N -2.02 0.82 1.91; N 0.26 0.65 -3.08; B 0.04 -2.95 -1.64; Ti -1.36 -3.09 0.31; N -1.94 -2.13 1.85; Ti 1.39 -1.21 -2.90; N 2.35 1.97 -1.60; Ti 2.42 2.51 0.28"}, "moving_most_across_the_top": "the guest", "at_the_end": {"neighbours": {"B": {"count": 2, "shortest_Å": 2.45, "mean_Å": 2.47}, "N": {"count": 5, "shortest_Å": 1.97, "mean_Å": 2.05}, "Ti": {"count": 8, "shortest_Å": 2.74, "mean_Å": 3.0}}, "charge_e": 2.5, "volume_Å³": 3.8, "moment_μB": 0.0, "cell's_moment_μB": 0.3}, "jump_Å": 2.73, "neighbours_left_behind": 4, "other_atoms_that_moved_over_1_Å": [], "band": [[0.0, 0.0], [0.2, 0.1], [0.6, 0.39], [0.9, 0.85], [1.3, 1.09], [1.9, 0.78], [2.4, 0.43], [2.7, 0.24]], "moved_with_spin": false, "rise_in_the_cell's_pressure_from_start_to_top_GPa": 0.58, "estimated_change_at_a_relaxed_volume_eV": {"barrier": 0.0}}}, {"hop": 2, "cell": 2, "between_sites_of": "Ti", "barrier_eV": {"r²SCAN": 0.62, "PBEsol": 0.65, "RPBE": 0.55}, "end_over_start_eV": {"r²SCAN": -0.5, "PBEsol": -0.47, "RPBE": -0.39}, "substitution_energy_eV": {"PBEsol": 1.55, "RPBE": 1.42}, "binding_to_the_vacancy_eV": {"PBEsol": -0.09, "RPBE": -0.1}, "activation_over_the_host's_own_atom_eV": {"PBEsol": -1.05, "RPBE": -0.87}, "barrier_of_the_host's_own_atom_eV": {"r²SCAN": 1.58, "PBEsol": 1.79, "RPBE": 1.52}, "vacancy's_formation_energy_with_no_guest_eV": {"r²SCAN": 2.52, "PBEsol": 2.88, "RPBE": 2.03}, "log10_of_the_hop's_rate_per_s": {"100 °C": {"r²SCAN": 4.5, "PBEsol": 4.0, "RPBE": 5.5, "spread": 1.5}, "400 °C": {"r²SCAN": 8.5, "PBEsol": 8.2, "RPBE": 9.1, "spread": 0.9}}, "in_r²SCAN": {"with_no_vacancy": {"distance_from_the_site_Å": 0.2, "neighbours": {"B": {"count": 2, "shortest_Å": 2.27, "mean_Å": 2.31}, "N": {"count": 4, "shortest_Å": 1.88, "mean_Å": 1.98}, "Ti": {"count": 5, "shortest_Å": 2.99, "mean_Å": 3.09}}, "charge_e": 2.49, "volume_Å³": 3.9, "moment_μB": 0.0}, "at_the_start": {"neighbours": {"B": {"count": 2, "shortest_Å": 2.34, "mean_Å": 2.35}, "N": {"count": 4, "shortest_Å": 1.91, "mean_Å": 1.98}, "Ti": {"count": 4, "shortest_Å": 3.02, "mean_Å": 3.11}}, "charge_e": 2.5, "volume_Å³": 4.0, "moment_μB": 0.0, "atoms_near": "N -0.26 -1.78 -0.66; N -0.93 0.39 1.68; N -0.66 0.89 -1.62; N 1.89 0.01 0.85; B 0.63 0.46 -2.21; B 2.02 1.21 0.04; B -0.24 1.62 2.16; B 2.11 0.87 -1.60; B 1.16 2.69 0.28; Ti -1.37 -1.29 -2.36; Ti -2.02 -1.19 1.96; N 0.09 2.78 1.30; Ti 1.46 -0.49 2.70; Ti 1.65 -1.76 -2.18; B -0.13 -3.08 -1.34; N 0.60 -0.50 -3.32"}, "at_the_top": {"neighbours": {"B": {"count": 4, "shortest_Å": 2.25, "mean_Å": 2.34}, "N": {"count": 3, "shortest_Å": 1.84, "mean_Å": 2.01}, "Ti": {"count": 1, "shortest_Å": 3.22, "mean_Å": 3.22}}, "charge_e": 2.46, "volume_Å³": 4.6, "moment_μB": 0.0}, "moving_most_across_the_top": "the guest", "at_the_end": {"neighbours": {"B": {"count": 1, "shortest_Å": 2.48, "mean_Å": 2.48}, "N": {"count": 5, "shortest_Å": 1.91, "mean_Å": 2.06}, "Ti": {"count": 2, "shortest_Å": 3.13, "mean_Å": 3.13}}, "charge_e": 2.51, "volume_Å³": 4.2, "moment_μB": 0.0}, "jump_Å": 2.52, "neighbours_left_behind": 8, "other_atoms_that_moved_over_1_Å": [], "band": [[0.0, 0.0], [0.8, 0.61], [1.2, 0.46], [1.8, 0.27], [2.1, -0.41], [2.3, -0.52], [2.5, -0.44]], "band's_warnings": ["neb_end_point"], "moved_with_spin": false, "rise_in_the_cell's_pressure_from_start_to_top_GPa": 0.36, "estimated_change_at_a_relaxed_volume_eV": {"barrier": -0.01}}}, {"hop": 3, "cell": 2, "between_sites_of": "Ti", "no_barrier": "The guest hardly rests at its start, as its path rises by under 0.05 eV, on the band or in the single points.", "no_binding": "The pair falls from its start with hardly any barrier, so that is no resting place.", "substitution_energy_eV": {"r²SCAN": 1.65, "PBEsol": 1.69, "RPBE": 1.55}, "barrier_of_the_host's_own_atom_eV": {"r²SCAN": 0.56, "PBEsol": 0.5, "RPBE": 0.58}, "vacancy's_formation_energy_with_no_guest_eV": {"r²SCAN": 2.94, "PBEsol": 3.47, "RPBE": 2.65}, "in_r²SCAN": {"with_no_vacancy": {"distance_from_the_site_Å": 0.2, "neighbours": {"B": {"count": 2, "shortest_Å": 2.2, "mean_Å": 2.34}, "N": {"count": 4, "shortest_Å": 1.95, "mean_Å": 1.98}, "Ti": {"count": 7, "shortest_Å": 2.82, "mean_Å": 3.01}}, "charge_e": 2.45, "volume_Å³": 3.9, "moment_μB": 0.0, "cell's_moment_μB": 0.8}, "at_the_start": {"neighbours": {"B": {"count": 1, "shortest_Å": 2.29, "mean_Å": 2.29}, "N": {"count": 4, "shortest_Å": 1.88, "mean_Å": 1.99}, "Ti": {"count": 5, "shortest_Å": 2.91, "mean_Å": 3.04}}, "charge_e": 2.46, "volume_Å³": 4.1, "moment_μB": 0.0, "cell's_moment_μB": 0.4, "atoms_near": "N -1.30 -1.23 0.56; N 1.14 0.06 1.54; N 0.24 -0.29 -1.98; N 0.77 1.92 -0.67; B -0.18 2.24 0.46; B -2.15 -0.26 1.29; B 2.35 -0.58 0.90; N 2.39 -1.39 -0.30; Ti -2.70 -0.64 -0.87; Ti 1.30 -1.86 -1.84; N -2.35 1.34 -1.30; Ti 2.26 1.80 0.95; Ti -2.41 1.87 0.64; N -1.90 0.46 2.52; Ti 1.62 1.33 -2.41; N 0.21 -3.18 -1.11; Ti -0.83 2.76 -1.82; N 0.57 3.09 1.41"}}}, {"hop": 4, "cell": 3, "between_sites_of": "Ti", "barrier_eV": {"r²SCAN": 0.87, "PBEsol": 0.77, "RPBE": 0.74}, "end_over_start_eV": {"r²SCAN": 0.23, "PBEsol": 0.06, "RPBE": 0.1}, "substitution_energy_eV": {"r²SCAN": 1.77, "PBEsol": 1.84, "RPBE": 1.69}, "binding_to_the_vacancy_eV": {"r²SCAN": 0.55, "PBEsol": 0.46, "RPBE": 0.44}, "activation_over_the_host's_own_atom_eV": {"r²SCAN": -0.74, "PBEsol": -0.79, "RPBE": -0.75}, "barrier_of_the_host's_own_atom_eV": {"r²SCAN": 1.06, "PBEsol": 1.11, "RPBE": 1.04}, "vacancy's_formation_energy_with_no_guest_eV": {"PBEsol": 3.96, "RPBE": 3.14}, "log10_of_the_hop's_rate_per_s": {"100 °C": {"r²SCAN": 1.1, "PBEsol": 2.4, "RPBE": 2.9, "spread": 1.8}, "400 °C": {"r²SCAN": 6.6, "PBEsol": 7.4, "RPBE": 7.6, "spread": 1.0}}, "in_r²SCAN": {"with_no_vacancy": {"distance_from_the_site_Å": 0.1, "neighbours": {"B": {"count": 2, "shortest_Å": 2.38, "mean_Å": 2.39}, "N": {"count": 4, "shortest_Å": 1.95, "mean_Å": 1.96}, "Ti": {"count": 6, "shortest_Å": 2.75, "mean_Å": 2.9}}, "charge_e": 2.43, "volume_Å³": 3.9, "moment_μB": 0.0}, "at_the_start": {"neighbours": {"B": {"count": 1, "shortest_Å": 2.37, "mean_Å": 2.37}, "N": {"count": 4, "shortest_Å": 1.82, "mean_Å": 1.9}, "Ti": {"count": 4, "shortest_Å": 2.74, "mean_Å": 2.93}}, "charge_e": 2.5, "volume_Å³": 3.8, "moment_μB": 0.0, "atoms_near": "N -0.79 0.00 -1.65; N -1.27 0.38 1.33; N 1.47 -1.24 -0.24; N 1.36 1.39 -0.16; B -1.13 -0.99 1.83; B 0.45 2.49 -0.46; Ti 1.02 -1.17 -2.25; Ti 2.95 0.10 0.14; Ti 0.67 -2.74 0.98; Ti -1.60 2.27 1.23; B -1.38 -0.73 -2.74; N 0.32 2.70 -1.89; B 1.61 -0.22 2.89; N 0.06 3.31 0.70; Ti 1.96 2.43 1.45; N 2.66 0.55 2.20; N -0.88 -3.46 -0.11"}, "at_the_top": {"neighbours": {"B": {"count": 1, "shortest_Å": 2.16, "mean_Å": 2.16}, "N": {"count": 3, "shortest_Å": 1.8, "mean_Å": 1.88}, "Ti": {"count": 3, "shortest_Å": 2.85, "mean_Å": 2.97}}, "charge_e": 2.46, "volume_Å³": 4.4, "moment_μB": 0.0, "cell's_moment_μB": 0.7, "atoms_near": "N 0.14 0.97 -1.50; N -0.30 1.25 1.40; N 0.14 -1.93 -0.05; B -0.01 0.06 2.16; N 2.58 -0.27 -0.07; B -0.29 0.25 -2.68; Ti 1.86 -1.73 1.30; B 1.24 -2.40 -0.94; Ti 2.16 -0.11 -2.01; N -2.94 0.92 0.09; Ti -1.11 -2.20 1.88; N 1.26 -1.95 -2.31; Ti -2.28 1.40 -1.93; Ti -2.33 1.04 2.13; B -1.66 -0.70 -2.84; N -2.60 -2.15 0.23; Ti -0.45 3.18 1.34"}, "moving_most_across_the_top": "the guest", "at_the_end": {"neighbours": {"N": {"count": 4, "shortest_Å": 1.88, "mean_Å": 1.98}, "Ti": {"count": 4, "shortest_Å": 2.76, "mean_Å": 3.04}}, "charge_e": 2.46, "volume_Å³": 4.1, "moment_μB": 0.0}, "jump_Å": 2.24, "neighbours_left_behind": 6, "other_atoms_that_moved_over_1_Å": [], "band": [[0.0, 0.0], [0.2, 0.23], [0.7, 0.67], [0.9, 0.73], [1.1, 0.65], [1.5, 0.82], [1.8, 0.65], [2.2, 0.24], [2.2, 0.12]], "moved_with_spin": false, "rise_in_the_cell's_pressure_from_start_to_top_GPa": -0.21, "estimated_change_at_a_relaxed_volume_eV": {"barrier": 0.0}}}], "run_times": ["r²SCAN relaxations and elastic bands in our DFT code, for a hop into a vacancy, 8 runs (119 atoms): 22 to 37 s each on one H200.", "searches for lower electronic states, and single points in r²SCAN, PBEsol and RPBE, in our DFT code, 10 runs (119 to 120 atoms): 26 to 105 s each on one H200.", "a search for paths on the learned potential PET-MAD-S 1.6, 4 runs (119 atoms): 768 to 900 s each on 4 vCPUs (AMD EPYC).", "r²SCAN relaxations in our DFT code, of a guest on the host's site, 4 runs (120 atoms): 92 to 163 s each on 8 vCPUs (AMD EPYC, Intel Xeon).", "searches for lower electronic states, and single points in r²SCAN, PBEsol and RPBE, in our DFT code, 4 runs (120 atoms): 612 to 1,896 s each on 16 vCPUs (AMD EPYC, Intel Xeon).", "r²SCAN relaxation of an element's crystal in our DFT code, 2 runs (1 to 2 atoms): 6 to 12 s each on 8 vCPUs (AMD EPYC).", "PBEsol relaxation of an element's crystal in our DFT code, 2 runs (1 to 2 atoms): 5 to 8 s each on 8 vCPUs (AMD EPYC).", "RPBE relaxation of an element's crystal in our DFT code, 2 runs (1 to 2 atoms): 6 to 8 s each on 8 vCPUs (AMD EPYC).", "searches for lower electronic states, and single points in r²SCAN, PBEsol and RPBE, in our DFT code (120 atoms): 36 s on one H100."]}